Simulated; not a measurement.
{"property": "binding energies and charge levels of a defect pair", "host": "wurtzite GaN", "formula": "GaN", "space_group": "P6_3mc", "defect": "Cd on a site of Ga next to an interstitial H", "symbol": "Cd_Ga–H_i", "method": "The defects' values and the gaps are calculated by DFT, and not measured. The main ones are the hybrid HSE06's, with r²SCAN's beside them where those were obtained. The program is the DFT code, a plane-wave PAW code, at 420 eV, with one mean-value k-point in each supercell. In every functional the cell is held at r²SCAN's lattice, and the host's sites and the distances between them are r²SCAN's. At each charge r²SCAN relaxed many starts in the small cell (sites, bonds made or broken, spins and random moves), and the best of those in the main cell. HSE06 then relaxed the best few at the charges that might be stable, with further starts where a carrier might settle on one atom. Charged cells have Kumagai and Oba's correction (Phys. Rev. B 89, 195205), by our own code, with the static permittivity. Band edges are the perfect crystal's in the same functional, a hybrid's from a coarse mesh plus r²SCAN's change to a fine one, and they aren't shifted to the measured gap. As a check of the size, r²SCAN's lowest structures were relaxed again in the large cell. There is no spin–orbit coupling, dispersion term or vibrational energy. Each run's spin is collinear and fixed. Open shells with no net spin were tried only on dangling bonds in a covalent crystal, or where some moments had turned over by themselves. Holes on separate anions were mostly tried only with parallel spins, so their net spin is undecided.", "known_error": "Against 60 measured levels of pairs, most of them in Si and none a deep one in an oxide, this method's HSE06 missed by 0.09 eV on average and by at most 0.42, so close levels or spins may be in the wrong order, and 14 of the 60 came out metastable or at or beyond a band's edge. Against 18 measured binding energies HSE06 missed by 0.21 eV on average and by at most 0.74, nearly always binding too strongly. Other functionals' values weren't checked against measurements. Levels in wide-gap oxides and nitrides are probably less sure, since they move with the share of exact exchange. The large cell moved about 95% of r²SCAN's levels and bindings by 0.09 eV or less, though it tends to move a layered host's further. Searching 61 defects again, with three times the random moves, found a lower state in HSE06 for 5 of them, by 0.2 to 0.5 eV, and at 7 of 183 stable charges.", "definitions": "The two parts are nearest neighbours of their kinds of site, and an interstitial lies beside its partner or on an atom beside it. A binding energy is the separate parts' energy less the pair's, so it's positive where they attract. At a fixed charge the parts share it in the cheapest way that their counted states allow, which may leave a hole (h⁺) or an electron (e⁻) to the crystal. At a given Fermi level each has its own stable charge, and electrons come and go at that level. A neutral defect is the lowest of its neutral state and its charged ones with their carriers given to the crystal, at the band's edge or self-trapped. Each charge has the lowest sites, shape and spin that were found for it, so a level may join states on unlike sites. Levels are thermodynamic. Stable charges, structures and unlabelled values are HSE06's. A level at or just beyond an edge is of a localised state, and may lie inside the real gap, above all where HSE06's is too narrow. Another functional's values are for the same charges, from its own valence band, and may lie outside its own gap. They're left out where no such state was obtained in it, or its lowest isn't counted. A state isn't counted if a carrier has over 30% of its weight spread on the far half of the atoms, so shallow, hydrogen-like levels are missing, and such a donor or acceptor shows as charged across the gap. Nor is one in which the host breaks down at an extreme charge, by joining its anions with more holes than the parts bring or by further atoms leaving their sites, though most that have a milder charge's shape do count, as do most pairs with v_O at +2. Such states weren't searched in full. A state's energy is its cell's less the perfect cell's, with its electrons exchanged at the valence band's top and no reservoir for its atoms. Its nearest atoms are in Å from its middle. An atom's moment is the spin in its share of the cell, which can be a neighbour's dangling bond's. A small v is a vacancy.", "notes_with_values_in_HSE06_unless_they_name_another_method": [], "band_gap_eV": {"HSE06": 3.2, "r2SCAN": 2.35}, "binding_energies": {"at_fixed_charge": [{"reaction": "Cd_Ga(-1) + H_i(+1) → Cd_Ga–H_i(0)", "binding_eV": {"HSE06": 1.17, "r2SCAN": 1.16, "r2SCAN_in_the_large_cell": 1.17}}], "by_fermi_level_in_HSE06": [{"fermi_level": "the valence band's top", "reaction": "Cd_Ga(0) + H_i(+1) + e⁻ → Cd_Ga–H_i(0)", "binding_eV": {"HSE06": 0.7}}, {"fermi_level": "mid-gap", "reaction": "Cd_Ga(-1) + H_i(+1) → Cd_Ga–H_i(0)", "binding_eV": {"HSE06": 1.17}}, {"fermi_level": "the conduction band's bottom", "reaction": "Cd_Ga(-1) + H_i(-1) → Cd_Ga–H_i(0) + 2 e⁻", "binding_eV": {"HSE06": 0.44}}], "between_neutral_defects_in_HSE06": {"binding_eV": {"HSE06": 3.9}, "with_their_carriers_in_the_crystal": ["H_i(+1)"]}}, "stable_charges_in_HSE06": [0], "charge_transition_levels": [], "parts_alone": {"Cd_Ga": {"stable_charges_in_HSE06": [0, -1], "charge_transition_levels": [{"transition": "(0/-1)", "above_valence_band_eV": {"HSE06": 0.47, "r2SCAN": 0.24, "r2SCAN_in_the_large_cell": 0.23}, "below_conduction_band_in_HSE06_eV": 2.73}]}, "H_i": {"stable_charges_in_HSE06": [1, -1], "charge_transition_levels": [{"transition": "(+1/-1)", "above_valence_band_eV": {"HSE06": 2.83, "r2SCAN": 2.22, "r2SCAN_in_the_large_cell": 2.22}, "below_conduction_band_in_HSE06_eV": 0.37}], "levels_of_metastable_charges_between": [{"transition": "(0/-1)", "above_valence_band_eV": {"HSE06": 2.01, "r2SCAN": 1.48}, "below_conduction_band_in_HSE06_eV": 1.18}]}}, "states": [{"method": "HSE06", "charge": 2, "stable_for_fermi_levels_eV": null, "net_spin_μB": 2, "structure": "One Cd lies on a 4-fold site of Ga, with 4 N at 2.11 to 2.24 Å and 1 H at 2.73 Å. One H lies between the sites, with 1 N at 1.03 Å. Those two atoms are 2.73 Å apart. Its largest moments, in μB, are 0.56 on N, 0.44 on N, 0.17 on N and 0.15 on N.", "energy_eV": {"HSE06": -4486.228}, "of_which_Kumagai_Oba_correction_eV": 0.778}, {"method": "HSE06", "charge": 1, "stable_for_fermi_levels_eV": null, "net_spin_μB": 1, "structure": "One Cd lies on a 4-fold site of Ga, with 4 N at 2.12 to 2.31 Å. One H lies between the sites, with 1 N at 1.02 Å. Those two atoms are 3.33 Å apart. Its largest moments, in μB, are 0.47 on N and 0.10 on N.", "energy_eV": {"HSE06": -4487.281}, "of_which_Kumagai_Oba_correction_eV": 0.248}, {"method": "HSE06", "charge": 0, "stable_for_fermi_levels_eV": [0.0, 3.2], "net_spin_μB": 0, "structure": "One Cd lies on a 4-fold site of Ga, with 4 N at 2.15 to 2.37 Å. One H lies between the sites, with 1 N at 1.02 Å. Those two atoms are 3.39 Å apart.", "energy_eV": {"HSE06": -4487.315}, "of_which_Kumagai_Oba_correction_eV": 0, "nearest_atoms": ["Cd -1.39 0.80 0.55", "H 1.39 -0.80 -0.55", "N 0.55 -0.31 -0.23", "Ga 1.90 0.88 0.61", "Ga 0.19 -2.08 0.60", "Ga 0.20 -0.11 -2.19", "N -3.12 -0.24 -0.17", "N -1.35 2.82 -0.17", "N -1.35 0.78 2.70", "N 1.81 -2.91 -0.09", "N 3.43 -0.12 -0.09", "Ga 3.41 -1.97 0.56", "Ga 1.80 -2.90 -2.05", "Ga 3.41 -0.11 -2.05"], "next_state_found": {"method": "HSE06", "higher_by_eV": {"HSE06": 0.21}, "net_spin_μB": 0, "structure": "One Cd lies 0.57 Å from a 4-fold site of Ga, with 1 H at 1.88 Å and 3 N at 2.09 to 2.11 Å. One H lies between the sites, with 1 N at 1.00 Å. Those two atoms are 1.88 Å apart."}}, {"method": "HSE06", "charge": -2, "stable_for_fermi_levels_eV": null, "net_spin_μB": 0, "structure": "One Cd lies on a 4-fold site of Ga, with 4 N at 2.18 to 2.19 Å and 1 H at 2.61 Å. One H lies between the sites, with 3 Ga at 1.83 to 1.85 Å. Those two atoms are 2.61 Å apart.", "energy_eV": {"HSE06": -4480.21}, "of_which_Kumagai_Oba_correction_eV": 0.471}], "search": {"charges_tried": [-2, -1, 0, 1, 2], "r2SCAN_relaxations_in_the_small_cell": 305, "r2SCAN_relaxations_in_the_main_cell": 29, "HSE06_relaxations": 9}, "host_crystal": {"lattice": "relaxed in r²SCAN", "primitive_cell_Å": ["3.1830 0.0000 0.0000", "-1.5915 2.7566 0.0000", "0.0000 0.0000 5.1833"], "atoms_Å": ["Ga 0.0000 1.8377 0.0001", "Ga 1.5915 0.9189 2.5917", "N 0.0000 1.8377 1.9530", "N 1.5915 0.9189 4.5447"], "static_permittivity_in_r2SCAN_xx_yy_zz": [9.6, 9.6, 10.6], "supercells": {"small": {"atoms": 72, "nearest_image_Å": 9.9}, "main": {"atoms": 156, "nearest_image_Å": 12.6, "matrix": [[3, -1, 1], [-2, -3, 2], [1, -2, -2]], "k_point": [0.23, 0.27, 0.25]}, "large": {"atoms": 312, "nearest_image_Å": 16.4}}}, "run_times": ["search of many r²SCAN relaxations, four at a time, in the small cell, 9 runs (72 to 73 atoms): 732 to 1,285 s each on 16 vCPUs (AMD EPYC).", "r²SCAN relaxation, in the main cell, 30 runs: 49 to 591 s each on 8 vCPUs (AMD EPYC, Intel Xeon).", "HSE06 band edges, in the primitive cell (4 atoms): 11 s on 32 vCPUs (AMD EPYC).", "r²SCAN band edges, in the primitive cell, 2 runs (4 atoms): 6 to 9 s each on 32 vCPUs (AMD EPYC).", "HSE06 relaxation, in the main cell, 10 runs: 6 to 17 s each on one H100.", "r²SCAN relaxation, in the large cell: 58 s on 32 vCPUs (AMD EPYC).", "r²SCAN relaxation, in the large cell, 2 runs: 6 to 10 s each on one H100."]}